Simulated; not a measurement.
{"formula": "BaMg4Si3", "space_group": "P4/mmm", "property": "Seebeck coefficient against doping and temperature", "of": {"carriers": "holes"}, "method": {"name": "Boltzmann equation at a constant relaxation time, on r²SCAN's bands with spin–orbit coupling", "program": "The DFT code and BoltzTraP2 26.3.1", "known_error": "In our tests on six undoped semimetals at 300 K, it had the wrong sign in four, and missed the measured coefficients by 9 to 177 μV/K. In later tests with the DFT code on ScAs and WSi₂, whose bands overlap by over 1 eV, it had the right signs, and missed their small coefficients by up to 7 μV/K. Our only test on a doped crystal whose bands overlap by over 0.1 eV in r²SCAN was Cu₃SbSe₄, which is really a semiconductor, and there it missed measured coefficients by up to 340 μV/K. Our checks add no k-points between the lines that a note describes, so a value can occasionally be off by several times what they show, above all where many bands cross near an edge, as in a supercell."}, "notes": ["Each mass is that of one parabolic band with as many holes and the same conductivity or Seebeck coefficient. Those are of the holes alone, and count the undoped crystal's own among them.", "The values without an axis are for grains of all orientations side by side.", "While one sign of carrier conducts, the coefficient depends on how the relaxation time changes with energy, and not on its length. The second set of values has scattering in proportion to the density of states, which in doped crystals missed measurements by more, nearly always falling short, and sometimes had the wrong sign. Among undoped semimetals it had the measured sign in CoSi, NbP, NbAs, TaAs and ScAs, but on r²SCAN's bands not in Fe₂VAl.", "Doping only moves the Fermi level in the static crystal's bands, which is crude at 10²¹ per cm³. Phonon drag and polarons are left out, and whether the crystal can be so doped or so heated isn't calculated."], "caution": "Some of these results are doubtful; see the notes after them.", "values": {"net_doping_per_cm3": [1e+18, 1e+19, 1e+20, 1e+21], "seebeck_coefficient_microvolt_per_K": {"300 K": [25, 25, 30, 52], "600 K": [41, 42, 52, 78], "900 K": [42, 43, 54, 88]}, "seebeck_coefficient_with_scattering_by_density_of_states_microvolt_per_K": {"300 K": [-24, -23, -16, -7], "600 K": [-57, -56, -51, 3], "900 K": [-57, -57, -56, -6]}, "seebeck_coefficient_by_axis_microvolt_per_K": {"a": {"300 K": [19, 19, 26, 52], "600 K": [34, 35, 45, 77], "900 K": [35, 36, 47, 85]}, "c": {"300 K": [51, 51, 49, 50], "600 K": [null, null, 83, 82], "900 K": [77, 78, 87, 99]}}, "conductivity_over_relaxation_time_1e18_per_ohm_m_s": {"300 K": [35, 35, 37, 74], "600 K": [39, 39, 41, 74], "900 K": [45, 45, 47, 74]}, "conductivity_over_relaxation_time_by_axis_1e18_per_ohm_m_s": {"a": {"300 K": [42, 43, 45, 88], "600 K": [48, 48, 51, 88], "900 K": [56, 56, 58, 89]}, "c": {"300 K": [19, 19, 22, 45], "600 K": [20, 20, 22, 45], "900 K": [23, 23, 25, 45]}}, "undoped_seebeck_coefficient_microvolt_per_K": {"300 K": 25, "600 K": 41, "900 K": 42}, "undoped_seebeck_coefficient_with_scattering_by_density_of_states_microvolt_per_K": {"300 K": -24, "600 K": -57, "900 K": -57}, "undoped_seebeck_coefficient_by_axis_microvolt_per_K": {"a": {"300 K": 19, "600 K": 34, "900 K": 35}, "c": {"300 K": 51, "600 K": null, "900 K": 77}}, "undoped_conductivity_over_relaxation_time_1e18_per_ohm_m_s": {"300 K": 35, "600 K": 39, "900 K": 45}, "undoped_conductivity_over_relaxation_time_by_axis_1e18_per_ohm_m_s": {"a": {"300 K": 42, "600 K": 48, "900 K": 56}, "c": {"300 K": 19, "600 K": 20, "900 K": 23}}, "undoped_carriers_of_each_sign_per_cm3": {"300 K": 2e+20, "600 K": 2.5e+20, "900 K": 3.1e+20}, "fermi_level_below_the_valence_band_top_eV": {"300 K": [0.09, 0.09, 0.11, 0.22], "600 K": [0.07, 0.07, 0.09, 0.21], "900 K": [0.04, 0.04, 0.06, 0.19]}, "conductivity_mass_in_electron_masses": {"300 K": [0.34, 0.34, 0.36, 0.44], "600 K": [0.39, 0.39, 0.4, 0.47], "900 K": [0.44, 0.44, 0.45, 0.51]}, "seebeck_mass_in_electron_masses": {"300 K": [1.3, 1.3, 1.3, 2.2], "600 K": [1.6, 1.6, 1.6, 2.0], "900 K": [1.7, 1.7, 1.7, 1.8]}, "highest_power_factor_over_relaxation_time_1e10_W_per_m_K2_s": {"300 K": 20, "600 K": 45, "900 K": 57}, "doping_at_that_power_factor_per_cm3": {"300 K": 1e+21, "600 K": 1e+21, "900 K": 1e+21}, "seebeck_coefficient_at_that_power_factor_microvolt_per_K": {"300 K": 52, "600 K": 78, "900 K": 88}, "overlap_of_these_bands_eV": 0.38}, "structure": {"cell": {"a": 4.608, "c": 8.595}, "sites": [["Ba", "1a", 0, 0, 0], ["Mg", "4i", 0, 0.5, 0.3175], ["Si", "1b", 0, 0, 0.5], ["Si", "2h", 0.5, 0.5, 0.1425]], "relaxed_in": "r²SCAN", "starting_structure": "a measured one from the Crystallography Open Database"}, "ground_state": {"method": "r²SCAN", "program": "dft", "energy_above_hull_meV_per_atom": 0, "magnetic_order": "none"}, "notes_on_the_results": {"notes": ["The undoped crystal's own electrons and holes change the coefficient by 10 μV/K or more up to 10²¹ per cm³ at 300 K, up to 10²¹ at 600 K and up to 10²¹ at 900 K, and the second set's often at heavier doping and lower temperature too. Those values hang on the overlap, and on giving electrons and holes the same relaxation time. r²SCAN can close a real gap. HSE06 gives these bands no gap.", "The bands have an overlap of 0.38 eV, against an overlap of 0.38 eV without spin–orbit coupling. A narrow gap or an overlap can change much with the method, and these results with it.", "Within 0.3 eV of their top, the valence bands have maxima at a point near k = (0.2, 0, 0.5) (4 valleys), at Z (one valley, 0.04 eV lower), at X (2 valleys, 0.10 eV lower) and at a point near k = (0.2, 0.19, 0) (4 valleys, 0.23 eV lower). Here k is in the reciprocal axes of the conventional cell. Valleys with a barrier of under 15 meV between them count as one. Where two bands cross, the interpolation can make the crossing look like a valley.", "The sums count the calculated bands' states within 1.2 eV of the band edges, with BoltzTraP2's limit on the Fermi function's argument (fd._FD_XMAX) set to 60. For the second set, our script finds the mean squared velocity at each energy in bins of 0.005 meV, on up to eight randomly shifted k-meshes.", "BoltzTraP2 interpolated the bands from 1,869 k-points that symmetry leaves distinct, and misses further points near the edges by about 1 meV. The crystal's lattice planes lie up to 8.6 Å apart, so each k-point near a band edge was put on a line of 12 across the zone, at right angles to those planes. As a check, the sums were repeated with lines of half as many, and with a Fourier series that is smoother from one line to the next, and on a coarser mesh of the interpolated bands, each time with other random shifts. That changes the given tables of Seebeck coefficients and conductivities by 5% or less, with a coefficient's size taken as at least 86 μV/K and at most 500. Any that it changes by over 5%, or doesn't give, is null, as is an axis's coefficient wherever its conductivity is. So is any mass or power factor that rests on one, or itself changes by over 10%, or whose best doping isn't settled.", "If the real crystal has a gap, even HSE06 may leave it too narrow or closed, since the structure was relaxed without one, which can move the bonds that set it.", "The undoped values hang on the overlap, and the coefficient above all on the assumption that electrons and holes have the same relaxation time. At 300, 600 and 900 K the two sets disagree even in its sign, so the bands alone don't settle it.", "The highest power factor is sought among the dopings of 10¹⁷ to 10²¹ per cm³ that give the coefficient the carriers' own sign, and leave the Fermi level within 0.5 eV of the overlap. At 300, 600 and 900 K it is still rising at one of those limits. At 300, 600 and 900 K its coefficient is under 100 μV/K in size, so the carriers' own conduction of heat would leave a poor thermoelectric."]}, "run_times": {"this_property": ["r²SCAN+SOC single point with band energies, 9 runs (8 atoms, 294 k-points): from 11 s (bands at 30 k-points) to 52 s (bands at 247 k-points) on 16 vCPUs, summing to 5.8 min.", "BoltzTraP2, band interpolation and Boltzmann transport, 4 runs (8 atoms, 8 bands): from 36 s to 74 s (both of those: 1,869 irreducible k-points) on 4 vCPUs (AMD EPYC), summing to 4.0 min.", "BoltzTraP2, band interpolation and search for valleys (8 atoms, 8 bands, 640 irreducible k-points): 16 s on 4 vCPUs (Intel Xeon).", "Together these used 1.8 vCPU-hours."]}}